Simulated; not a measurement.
{"formula": "BeZnGe2As4", "space_group": "I-4", "property": "band gap", "method": {"name": "HSE06, without phonons or spin–orbit coupling, but for the values that name the coupling", "program": "dft", "known_error": "In our tests on 150 semiconductors to which it gave 1 to 4 eV, HSE06 missed the measured gap by 0.3 eV on average, and was up to about 1 eV too narrow in ionic ones."}, "notes": ["The change that spin–orbit coupling makes to the gap is from HSE06 made self-consistent with it.", "In our tests on 16 gaps under 4 eV, HSE06 with the coupling was 0.2 eV narrower than measured on average, and it can be 1 eV narrower in an ionic crystal.", "Coordinates of k are in the reciprocal axes of the conventional cell."], "values": {"band_gap_eV": 1.3, "gap_type": "indirect", "valence_top_at": "Γ", "conduction_bottom_at": "zone-boundary point k = (0.5, 0.5, 0)", "least_direct_gap_eV": 1.6, "least_direct_gap_at": "Γ", "band_gap_with_spin_orbit_eV": 1.19, "least_direct_gap_with_spin_orbit_eV": 1.48}, "structure": {"cell": {"a": 5.53, "c": 11.051}, "sites": [["Be", "2a", 0, 0, 0], ["Zn", "2c", 0, 0.5, 0.25], ["Ge", "2b", 0, 0, 0.5], ["Ge", "2d", 0, 0.5, 0.75], ["As", "8g", 0.2363, 0.2369, 0.12]], "relaxed_in": "r²SCAN", "starting_structure": "a calculated one from the Open Quantum Materials Database"}, "ground_state": {"method": "r²SCAN", "program": "dft", "energy_above_hull_meV_per_atom": 9, "band_gap_eV": 0.91, "magnetic_order": "none"}, "run_times": {"this_property": ["HSE06 single point with band energies (8 atoms, 5×5×5 k-mesh, bands at 3 k-points): 66 s on 16 vCPUs (AMD EPYC).", "r²SCAN+SOC single point with band energies (8 atoms, 32 k-points, with a search for the band edges): 47 s on 16 vCPUs (AMD EPYC).", "HSE06+SOC single point with band energies (8 atoms, 5×5×5 k-mesh, bands at 1 k-point): 4.7 min on 32 vCPUs (AMD EPYC).", "Together these used 3.0 vCPU-hours."]}}